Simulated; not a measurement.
{"material": "amorphous Zr₃₉Hf₃₁La₃₀ oxide", "family": "amorphous high-κ oxides", "design": {"base": "Zr", "second": "La", "second_percent": 30, "third": "Hf", "third_percent": 31, "fourth": null, "fourth_percent": 0, "nitrogen": 0}, "nominal_atomic_percent": {"Hf": 10.88, "La": 10.53, "O": 64.91, "Zr": 13.68}, "method": "One cell of this glass, which learned potentials quenched from the melt and DFT then relaxed. One cell's values scatter about the glass's. Springs kept the hot anions from pairing. So fast a quench leaves more disorder than a real glass has, and the composition may really crystallise or unmix. VASP then calculated the cells in r²SCAN+rVV10 at one k-point, without spin. A cell counts as relaxed if no force is over 0.15 eV/Å. A learned potential proposes how the ions follow a strain or a field, and directions in which it slides are pinned. That can leave one cell's modulus a fifth too high. The moduli are Voigt's averages, an upper bound. Neighbours are counted within 1.32 times the cation's usual distance to its three nearest anions, and their means are over the cations. The mean bond length averages each kind of bond's median. The formation energy is from the elements' crystals and molecules, whose runs had their own cutoff and k-meshes, with no correction. The electrons' responses are plain r²SCAN's. The spectrum is of independent electrons on a finer mesh, with the empty bands raised by HSE06's shift. Tauc's line is fitted where α is 30,000 to 200,000 per cm, and no gap is given where it ends well below the cells' lowest transitions. The index is at 633 nm, from ε∞ in a finite field, with that spectrum's dispersion.", "check_against_measurements": {"summary": "Against measurements on dense films and bulk glasses of oxides and oxynitrides, this method's mean error, and its root-mean-square error in a change, were: density 1% low and 5% (45 cases); Young's modulus 18% low and 21% (29 cases); index 1% high and 3% (34 cases); dielectric constant κ 3% low and 37% (76 cases); Tauc gap 13% low and 23% (31 cases, and 1 with no value). Over amorphous materials of all sorts, they were 1% high and 2% for 50 bond lengths, and 1% high and 13% for 53 coordination numbers. No formation energy or thermal conductivity was compared.", "properties": {"density": {"bar": "met", "least_change_taken_as_resolved": "12%"}, "Young's modulus": {"bar": "missed, with an error in a change of 21% (23% among films), against a bar of 11% and 64% for predicting no change", "least_change_taken_as_resolved": "26%"}, "refractive index": {"bar": "missed, with an error in a change of 4.1% among films, against a bar of 3.5% and 19% for predicting no change", "least_change_taken_as_resolved": "7%"}, "dielectric constant κ": {"bar": "missed, with an error in a change of 37% (45% among films), against a bar of 15% and 90% for predicting no change", "least_change_taken_as_resolved": "57%"}, "Tauc gap": {"bar": "missed, with an error in a change of 23%, against a bar of 9% and 39% for predicting no change", "least_change_taken_as_resolved": "26%"}, "mean bond length": {"bar": "missed, with an error in a change of 2.7% among films, against a bar of 2% and 22% for predicting no change", "least_change_taken_as_resolved": "4%"}, "mean coordination number": {"bar": "missed, with an error in a change of 13% (15% among films), against a bar of 10% and 69% for predicting no change", "least_change_taken_as_resolved": "17%"}}}, "known_limit": "In the comparison with measurements, five of nine films with much La or Zr had a calculated κ of 1.6 to 1.8 times the measured one, though two of LaLuO₃ had a third too little. So a rise in κ that comes from adding either may not be real.", "atoms_in_the_cell": {"Hf": 11, "La": 10, "O": 63, "Zr": 13}, "density_g_per_cm3": 7.415, "youngs_modulus_gpa": 172.669, "mean_coordination": 7.118, "mean_bond_length_angstrom": 2.281, "formation_energy_ev_per_atom": -3.77, "static_dielectric_constant": 25.761, "refractive_index": 2.175, "tauc_gap_ev": 5.207, "bulk_modulus_gpa": 156.075, "shear_modulus_gpa": 65.623, "electronic_dielectric_constant": 4.584, "hse06_gap_between_levels_at_gamma_ev": 5.152, "failures": [], "structure_from_the_learned_potential": {"cubic_cell_side_angstrom": 10.813, "positions_angstrom": {"Hf": [[8.429, 6.916, 9.748], [7.668, 9.261, 7.701], [6.807, 8.586, 4.524], [0.003, 9.615, 0.12], [3.561, 4.214, 9.498], [1.385, 1.073, 4.623], [3.331, 8.264, 9.376], [5.436, 6.247, 0.357], [0.855, 8.334, 3.71], [6.97, 4.141, 8.649], [5.197, 1.18, 4.044]], "La": [[1.308, 6.279, 0.795], [1.925, 0.936, 8.856], [1.807, 6.461, 6.742], [3.758, 9.567, 6.047], [10.743, 4.122, 3.668], [6.835, 9.57, 0.338], [8.926, 0.471, 2.922], [6.742, 4.556, 3.819], [3.467, 10.259, 1.518], [5.435, 0.992, 8.223]], "O": [[9.073, 10.781, 7.075], [7.171, 1.645, 4.544], [3.957, 7.546, 7.557], [1.639, 0.33, 0.424], [10.617, 8.475, 1.842], [5.309, 7.351, 5.078], [2.506, 7.958, 2.458], [7.09, 0.704, 1.561], [4.606, 4.287, 0.692], [3.632, 10.124, 8.496], [1.593, 2.299, 2.743], [6.086, 9.737, 6.594], [8.709, 5.12, 2.564], [8.667, 4.126, 5.247], [2.534, 5.143, 2.72], [1.76, 8.563, 10.593], [10.191, 2.35, 7.382], [1.405, 10.798, 6.412], [10.696, 10.506, 9.002], [7.889, 6.737, 4.259], [7.624, 2.334, 7.704], [10.188, 1.801, 4.628], [9.606, 2.577, 2.079], [9.107, 8.721, 10.434], [10.746, 2.432, 9.77], [4.532, 3.209, 4.01], [5.073, 0.456, 10.589], [7.19, 5.208, 10.486], [7.247, 7.276, 0.888], [1.464, 4.876, 9.161], [6.986, 3.475, 1.847], [7.988, 2.61, 10.258], [4.543, 1.625, 2.068], [2.501, 2.959, 0.173], [8.267, 8.583, 5.852], [5.351, 5.478, 8.961], [5.232, 6.272, 2.404], [10.581, 5.312, 6.646], [1.503, 8.415, 7.958], [3.406, 4.898, 7.528], [10.736, 6.534, 3.403], [6.843, 8.045, 9.093], [5.498, 9.982, 3.788], [9.039, 4.884, 9.005], [1.873, 2.91, 5.433], [4.514, 1.323, 5.95], [0.2, 4.221, 1.11], [3.115, 0.238, 3.958], [2.513, 7.901, 4.94], [3.334, 2.518, 8.112], [5.498, 2.975, 9.482], [0.382, 10.282, 3.761], [7.485, 10.766, 9.121], [7.986, 8.974, 2.88], [10.792, 7.971, 5.637], [3.726, 5.409, 5.259], [3.382, 6.262, 10.299], [9.647, 6.246, 0.455], [9.898, 0.465, 0.72], [5.736, 4.012, 6.679], [7.34, 5.982, 7.171], [9.323, 7.781, 7.945], [4.696, 8.361, 0.136]], "Zr": [[8.967, 6.564, 6.087], [8.811, 4.137, 0.805], [6.096, 2.153, 0.593], [8.661, 2.25, 5.889], [10.696, 4.086, 8.329], [9.126, 1.25, 8.937], [0.512, 2.125, 0.928], [10.796, 9.425, 7.094], [5.169, 6.027, 6.894], [3.693, 6.651, 3.626], [8.913, 7.173, 2.261], [3.347, 3.362, 2.081], [3.735, 3.356, 6.087]]}}, "structure_relaxed_by_dft": {"cubic_cell_side_angstrom": 10.749, "positions_angstrom": {"Hf": [[8.369, 6.866, 9.697], [7.645, 9.176, 7.687], [6.792, 8.558, 4.563], [10.736, 9.581, 0.104], [3.539, 4.205, 9.42], [1.39, 1.062, 4.567], [3.306, 8.255, 9.286], [5.41, 6.242, 0.326], [0.854, 8.283, 3.686], [6.931, 4.138, 8.558], [5.293, 1.114, 3.787]], "La": [[1.282, 6.268, 0.804], [1.864, 0.982, 8.716], [1.826, 6.409, 6.699], [3.776, 9.56, 5.933], [10.684, 4.1, 3.687], [6.817, 9.579, 0.4], [8.842, 0.499, 2.924], [6.697, 4.531, 3.865], [3.382, 10.123, 1.48], [5.441, 1.0, 8.138]], "O": [[9.012, 10.745, 7.03], [7.188, 1.54, 4.585], [3.941, 7.516, 7.501], [1.559, 0.356, 0.412], [10.548, 8.437, 1.821], [5.311, 7.288, 5.057], [2.502, 7.939, 2.43], [6.69, 0.721, 1.991], [4.625, 4.218, 0.683], [3.603, 10.111, 8.463], [1.559, 2.306, 2.737], [6.101, 9.616, 6.528], [8.636, 5.107, 2.576], [8.623, 4.067, 5.255], [2.493, 5.155, 2.744], [1.766, 8.561, 10.55], [10.225, 2.281, 7.369], [1.413, 10.719, 6.359], [10.624, 10.416, 8.929], [7.85, 6.726, 4.255], [7.631, 2.327, 7.727], [10.146, 1.77, 4.609], [9.543, 2.557, 2.088], [9.035, 8.671, 10.373], [10.662, 2.472, 9.737], [4.568, 3.144, 3.912], [5.177, 0.483, 10.497], [7.138, 5.171, 10.43], [7.198, 7.26, 0.886], [1.459, 4.885, 9.051], [6.947, 3.428, 1.897], [7.894, 2.538, 10.293], [4.343, 1.614, 1.949], [2.449, 3.013, 0.153], [8.326, 8.564, 5.835], [5.305, 5.467, 8.917], [5.22, 6.218, 2.377], [10.552, 5.259, 6.549], [1.483, 8.346, 7.933], [3.419, 4.845, 7.444], [10.671, 6.501, 3.372], [6.769, 7.974, 9.058], [5.356, 9.818, 3.835], [8.967, 4.845, 8.926], [1.891, 2.891, 5.385], [4.571, 1.273, 5.815], [0.181, 4.213, 1.14], [3.07, 0.199, 3.851], [2.512, 7.844, 4.906], [3.357, 2.476, 8.022], [5.452, 2.987, 9.397], [0.343, 10.22, 3.727], [7.461, 10.666, 9.086], [7.924, 8.958, 2.881], [0.012, 7.883, 5.605], [3.806, 5.325, 5.187], [3.361, 6.236, 10.258], [9.58, 6.202, 0.454], [9.688, 0.484, 0.607], [5.759, 3.959, 6.645], [7.301, 5.964, 7.135], [9.285, 7.711, 7.922], [4.677, 8.36, 0.133]], "Zr": [[8.952, 6.516, 6.045], [8.731, 4.111, 0.834], [5.95, 2.243, 0.594], [8.643, 2.165, 5.901], [10.632, 4.063, 8.249], [9.07, 1.231, 8.969], [0.487, 2.135, 0.923], [10.718, 9.361, 7.027], [5.142, 6.001, 6.843], [3.711, 6.632, 3.611], [8.846, 7.15, 2.257], [3.289, 3.374, 2.084], [3.783, 3.274, 5.992]]}}, "run_times": ["melt and quench on the learned potential PET-MAD-S 1.6 (with VASP's single points, to correct its pressure), 6 runs (97 to 102 atoms): 5,478 to 17,186 s each on 4 vCPUs (AMD EPYC, Intel Xeon).", "r²SCAN+rVV10 relaxation in VASP, 6 runs (97 to 102 atoms): 430 to 1,574 s each on 16 vCPUs (AMD EPYC, Intel Xeon).", "r²SCAN response to a field in VASP, 4 runs (97 to 102 atoms): 2,473 to 4,144 s each on 16 vCPUs (AMD EPYC).", "r²SCAN+rVV10 force constants in VASP, 4 runs (97 to 102 atoms): 891 to 1,484 s each on 16 vCPUs (AMD EPYC, Intel Xeon).", "r²SCAN+rVV10 elastic constants in VASP, 6 runs (97 to 102 atoms): 1,375 to 2,699 s each on 16 vCPUs (AMD EPYC, Intel Xeon).", "HSE06 levels in VASP, 4 runs (97 to 102 atoms): 294 to 452 s each on 16 vCPUs (AMD EPYC, Intel Xeon).", "r²SCAN optical spectrum in VASP, 4 runs (97 to 102 atoms): 981 to 1,439 s each on 16 vCPUs (AMD EPYC)."]}